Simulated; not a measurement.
{"formula": "MgMnRu2C", "space_group": "P4/mmm", "property": "orbital make-up of the electronic states", "method": {"name": "r²SCAN, with Löwdin's projections of the states", "program": "our DFT code", "known_error": "In our tests on 61 crystals, our DFT code and VASP agreed within 0.05 eV on a centre and 1 point on a share nine times in ten, but another choice of orbitals often changes a share by 10 to 60% of itself, and typically moves a centre by 0.1 eV, or by 0.3 for an early metal's d and 0.7 for a metal's p."}, "notes": ["Our DFT code projects the states on free atoms' orbitals, made orthogonal by Löwdin's method, and our own script averages over energy, so counts and shares are approximate.", "A shell's centre is the mean energy of the middle 80% of its filled states, over all its element's atoms, and its marks are the means around their 10% and 90% points. Its count includes its share of the bonds, so a formally empty shell has one too.", "Energies are from the Fermi level, and states are counted down to −12 eV, or −17 for C 2p. A shell may have gaps between its marks, so its centre is a mean and needn't be a level. Weight in a distant band can pull a mark far out, and the centre too.", "Densities of states are of both spins, and are converged to about 5%, except beside narrow peaks and in dips. Those at the Fermi level are averaged over about 0.1 eV, so beside a steep edge they take in its tail.", "The rest of the states lies in shells that aren't named, such as most elements' outer s, or in no orbital, as between the atoms. Most metals' empty p shells aren't projected on, so their neighbours' counts and shares take in part of that weight.", "The remaining notes are on the crystal's structure and ground state.", "r²SCAN can give a metal moments that are too large, or that the real one lacks, and can choose the wrong order."], "caution": "The crystal's structure or ground state is in some doubt; see the notes after the results.", "structure": {"cell": {"a": 4.071, "c": 3.914}, "sites": [["Mg", "1a", 0, 0, 0], ["Mn", "1c", 0.5, 0.5, 0], ["Ru", "2e", 0, 0.5, 0.5], ["C", "1d", 0.5, 0.5, 0.5]], "relaxed_in": "r²SCAN", "starting_structure": "a calculated one from the Alexandria database"}, "values": {"filled_shells": {"Mn 3d": {"electrons_per_atom": 5.5, "centre_eV": -2.78, "lower_mark_eV": -5.0, "upper_mark_eV": -0.9}, "Ru 4d": {"electrons_per_atom": 7.3, "centre_eV": -2.28, "lower_mark_eV": -5.2, "upper_mark_eV": -0.5}, "C 2p": {"electrons_per_atom": 3.3, "centre_eV": -5.23, "lower_mark_eV": -6.9, "upper_mark_eV": -2.1}}, "states_at_the_fermi_level_per_eV_per_atom": 0.59, "mean_states_per_eV_per_atom_in_ranges_from_the_fermi_level": {"−1.5 to 0 eV": 1.02, "−0.3 to 0 eV": 0.72, "0 to 0.3 eV": 0.47, "0 to 1.5 eV": 0.41}, "shares_at_the_fermi_level_percent": {"Ru 4d": 72, "Mn 3d": 15, "C 2p": 3, "the rest": 9}, "states_at_the_fermi_level_per_eV_per_atom_of_its_element": {"Mn 3d": 0.44, "Ru 4d": 1.08, "C 2p": 0.1}}, "ground_state": {"method": "r²SCAN", "program": "our DFT code", "energy_above_hull_meV_per_atom": 42, "magnetic_order": "antiferromagnetic"}, "notes_on_the_results": {"notes": ["Within 1.5 eV of the Fermi level the density of states, per eV and atom and averaged over about 0.1 eV, is highest (1.40) at −1.35 eV. Within 1.5 eV of the Fermi level it is lowest (0.27) at +1.30 eV.", "The remaining notes are on the crystal's structure and ground state.", "In its magnetic order, a distortion strains the crystal by up to 0.3%, which is averaged out in the structure that is given."]}, "run_times": {"this_property": ["Our DFT code, r²SCAN single point with density of states (10 atoms, 405 k-points, 2,176-point k-mesh for the density of states, spin-polarised): 33 s on 16 vCPUs (AMD EPYC)."]}}